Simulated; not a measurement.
{"material": "amorphous Ca₀.₈Zr₀.₂O₁.₂ on GaN", "family": "amorphous insulators on GaN and silicon carbide", "design": {"channel": "GaN", "host": "Ca", "guest": "Zr", "share": 0.2, "nitrogen": 0}, "what": "one periodic stack of amorphous Ca₀.₈Zr₀.₂O₁.₂ and GaN(0001), with two interfaces", "formula": "Ca40Ga120Zr10H18N120O69", "method": "Quenched from the melt with the learned potential PET-MAD, and partly relaxed in r²SCAN with the channel's inner planes held. The barriers use this stack's line-up, HSE06 edges for the channel, and dielectric-dependent PBE0 edges for the vibrating glass. The channel is two mirrored halves, whose backs are capped with hydrogen and face each other across a gap.", "check_against_measurements": {"summary": "Barriers for holes were compared with 18 photoemission values from three groups, mostly of simple oxides on GaN. A change of insulator within one group's values was 0.63 eV off, against 1.03 eV for predicting no change, but among the metal oxides alone it was hardly better than predicting no change. Barriers for electrons failed the same check (1.6 eV off, no better than no change), and oxynitrides, the interface's own dipole and the other properties are unchecked.", "properties": {"barrier for holes": {"bar": "missed, with an error in a change of 0.63 eV, where 0.5 was allowed and predicting no change gives 1.03", "least_change_taken_as_resolved": "0.65 eV"}}, "failed": {"barrier for electrons": "an error in a change of 1.63 eV, against a bar of 0.50 and 1.60 for predicting no change"}}, "known_limit": "Against 12 measured cases on GaN and SiC, ten of this method's conduction edges were within about 0.8 eV, as often high as low. MgO's was about 3 eV too low, and that of an oxide of Al and Ti 1.5 eV too high. So a change in the barrier for electrons between insulators was no better than predicting none.", "caveats": ["By our own rule, a cell is partly crystallised if its cations' strongest Bragg peak is over half a perfect crystal's. Glassy ones have 0.15 to 0.4 of it, and some lie between.", "The hybrid's gaps of these glasses can miss those of real films by about 2 eV either way. Silica's is 9.9 eV against a measured 8.9 (Afanas'ev and Stesmans, 2000), and MgO's barriers on GaN are 2.3 eV for holes and 0.1 for electrons, against a measured 1.2 and 2.8 (Supardan and colleagues, 2019)."], "quench_ps": 14.1, "partly_crystallised": false, "strongest_bragg_peak_of_the_cations": 0.451, "barriers_ev": {"electrons": 1.575, "holes": 0.607}, "r2scan_gap_at_one_k_point_ev": 1.365, "largest_force_left_ev_angstrom": 0.088, "structure_from_learned_potential": {"lattice_angstrom": [[9.567, 5.524, 0.0], [-9.567, 5.524, 0.0], [0.0, 0.0, 51.142]], "sites_fractional": [["Ga", 0.0025, 0.4978, 0.5398], ["Ga", 0.1689, 0.8364, 0.5495], ["Ga", 0.0043, 0.9988, 0.5475], ["Ga", 0.1743, 0.3342, 0.5483], ["Ga", 0.3308, 0.6611, 0.5511], ["Ga", 0.3403, 0.1752, 0.5508], ["Ga", 0.502, 0.505, 0.5497], ["Ga", 0.6775, 0.8332, 0.5506], ["Ga", 0.508, 0.0025, 0.5498], ["Ga", 0.6687, 0.3292, 0.549], ["Ga", 0.8413, 0.6653, 0.5496], ["Ga", 0.8387, 0.1674, 0.5487], ["N", 0.1699, 0.6678, 0.5361], ["N", 0.3398, 0.0035, 0.5376], ["N", 0.1716, 0.1669, 0.5359], ["N", 0.3364, 0.5027, 0.5357], ["N", 0.5031, 0.8299, 0.5389], ["N", 0.5071, 0.3396, 0.5366], ["N", 0.6741, 0.6667, 0.5369], ["N", 0.8361, 0.0011, 0.536], ["N", 0.6718, 0.1657, 0.5357], ["N", 0.8344, 0.4974, 0.5357], ["N", 0.0031, 0.8309, 0.5354], ["N", 0.0048, 0.3317, 0.5353], ["Ga", 0.1702, 0.6698, 0.4972], ["Ga", 0.3347, 0.0015, 0.4989], ["Ga", 0.168, 0.1664, 0.498], ["Ga", 0.3342, 0.5008, 0.498], ["Ga", 0.5009, 0.8329, 0.4992], ["Ga", 0.5002, 0.3341, 0.4985], ["Ga", 0.6672, 0.6666, 0.4986], ["Ga", 0.833, 0.9994, 0.498], ["Ga", 0.6669, 0.1662, 0.4979], ["Ga", 0.8306, 0.4999, 0.497], ["Ga", 0.0003, 0.8327, 0.4978], ["Ga", 0.0005, 0.3303, 0.4967], ["N", 0.0, 0.5, 0.4853], ["N", 0.1667, 0.8333, 0.4853], ["N", 0.0, 0.0, 0.4853], ["N", 0.1667, 0.3333, 0.4853], ["N", 0.3333, 0.6667, 0.4853], ["N", 0.3333, 0.1667, 0.4853], ["N", 0.5, 0.5, 0.4853], ["N", 0.6667, 0.8333, 0.4853], ["N", 0.5, 0.0, 0.4853], ["N", 0.6667, 0.3333, 0.4853], ["N", 0.8333, 0.6667, 0.4853], ["N", 0.8333, 0.1667, 0.4853], ["Ga", 0.0, 0.5, 0.4471], ["Ga", 0.1667, 0.8333, 0.4471], ["Ga", 0.0, 0.0, 0.4471], ["Ga", 0.1667, 0.3333, 0.4471], ["Ga", 0.3333, 0.6667, 0.4471], ["Ga", 0.3333, 0.1667, 0.4471], ["Ga", 0.5, 0.5, 0.4471], ["Ga", 0.6667, 0.8333, 0.4471], ["Ga", 0.5, 0.0, 0.4471], ["Ga", 0.6667, 0.3333, 0.4471], ["Ga", 0.8333, 0.6667, 0.4471], ["Ga", 0.8333, 0.1667, 0.4471], ["N", 0.1667, 0.6667, 0.4345], ["N", 0.3333, 1.0, 0.4345], ["N", 0.1667, 0.1667, 0.4345], ["N", 0.3333, 0.5, 0.4345], ["N", 0.5, 0.8333, 0.4345], ["N", 0.5, 0.3333, 0.4345], ["N", 0.6667, 0.6667, 0.4345], ["N", 0.8333, 1.0, 0.4345], ["N", 0.6667, 0.1667, 0.4345], ["N", 0.8333, 0.5, 0.4345], ["N", 0.0, 0.8333, 0.4345], ["N", 1.0, 0.3333, 0.4345], ["Ga", 0.1667, 0.6667, 0.3963], ["Ga", 0.3333, 1.0, 0.3963], ["Ga", 0.1667, 0.1667, 0.3963], ["Ga", 0.3333, 0.5, 0.3963], ["Ga", 0.5, 0.8333, 0.3963], ["Ga", 0.5, 0.3333, 0.3963], ["Ga", 0.6667, 0.6667, 0.3963], ["Ga", 0.8333, 1.0, 0.3963], ["Ga", 0.6667, 0.1667, 0.3963], ["Ga", 0.8333, 0.5, 0.3963], ["Ga", 0.0, 0.8333, 0.3963], ["Ga", 1.0, 0.3333, 0.3963], ["N", 0.0, 0.5, 0.3838], ["N", 0.1667, 0.8333, 0.3838], ["N", 0.0, 0.0, 0.3838], ["N", 0.1667, 0.3333, 0.3838], ["N", 0.3333, 0.6667, 0.3838], ["N", 0.3333, 0.1667, 0.3838], ["N", 0.5, 0.5, 0.3838], ["N", 0.6667, 0.8333, 0.3838], ["N", 0.5, 0.0, 0.3838], ["N", 0.6667, 0.3333, 0.3838], ["N", 0.8333, 0.6667, 0.3838], ["N", 0.8333, 0.1667, 0.3838], ["Ga", 0.0, 0.5, 0.3455], ["Ga", 0.1667, 0.8333, 0.3455], ["Ga", 0.0, 0.0, 0.3455], ["Ga", 0.1667, 0.3333, 0.3455], ["Ga", 0.3333, 0.6667, 0.3455], ["Ga", 0.3333, 0.1667, 0.3455], ["Ga", 0.5, 0.5, 0.3455], ["Ga", 0.6667, 0.8333, 0.3455], ["Ga", 0.5, 0.0, 0.3455], ["Ga", 0.6667, 0.3333, 0.3455], ["Ga", 0.8333, 0.6667, 0.3455], ["Ga", 0.8333, 0.1667, 0.3455], ["N", 0.1667, 0.6667, 0.333], ["N", 0.3333, 1.0, 0.333], ["N", 0.1667, 0.1667, 0.333], ["N", 0.3333, 0.5, 0.333], ["N", 0.5, 0.8333, 0.333], ["N", 0.5, 0.3333, 0.333], ["N", 0.6667, 0.6667, 0.333], ["N", 0.8333, 1.0, 0.333], ["N", 0.6667, 0.1667, 0.333], ["N", 0.8333, 0.5, 0.333], ["N", 0.0, 0.8333, 0.333], ["N", 1.0, 0.3333, 0.333], ["H", 0.3333, 1.0, 0.313], ["H", 0.1667, 0.1667, 0.313], ["H", 0.3333, 0.5, 0.313], ["H", 0.5, 0.8333, 0.313], ["H", 0.6667, 0.6667, 0.313], ["H", 0.6667, 0.1667, 0.313], ["H", 0.8333, 0.5, 0.313], ["H", 0.0, 0.8333, 0.313], ["H", 1.0, 0.3333, 0.313], ["Ga", 0.0004, 0.5034, 0.9992], ["Ga", 0.1716, 0.8424, 0.9974], ["Ga", 0.9968, 0.9964, 0.0024], ["Ga", 0.1653, 0.3272, 0.0091], ["Ga", 0.331, 0.6611, 0.9977], ["Ga", 0.3359, 0.1661, 0.9981], ["Ga", 0.5014, 0.4997, 0.0085], ["Ga", 0.6684, 0.8303, 0.9976], ["Ga", 0.5049, 0.9935, 0.9987], ["Ga", 0.6712, 0.3252, 0.9995], ["Ga", 0.8299, 0.661, 0.9984], ["Ga", 0.838, 0.1701, 0.9984], ["N", 0.1699, 0.6721, 0.011], ["N", 0.3393, 0.0032, 0.0115], ["N", 0.1708, 0.1631, 0.0139], ["N", 0.3327, 0.4969, 0.0141], ["N", 0.4994, 0.823, 0.0119], ["N", 0.502, 0.3316, 0.012], ["N", 0.6687, 0.6665, 0.013], ["N", 0.8298, 0.9988, 0.0124], ["N", 0.6692, 0.1606, 0.0128], ["N", 0.8315, 0.4971, 0.0124], ["N", 0.9977, 0.8277, 0.0119], ["N", 0.0035, 0.3375, 0.0134], ["Ga", 0.1674, 0.6683, 0.0496], ["Ga", 0.3343, 0.9994, 0.0498], ["Ga", 0.1676, 0.1638, 0.0522], ["Ga", 0.3334, 0.5024, 0.0528], ["Ga", 0.5004, 0.8323, 0.0498], ["Ga", 0.5004, 0.3301, 0.0512], ["Ga", 0.6704, 0.6703, 0.0515], ["Ga", 0.8317, 0.0001, 0.0504], ["Ga", 0.6666, 0.1649, 0.0504], ["Ga", 0.8329, 0.4998, 0.0503], ["Ga", 0.0003, 0.8314, 0.0503], ["Ga", 0.997, 0.3337, 0.0517], ["N", 0.0, 0.5, 0.0633], ["N", 0.1667, 0.8333, 0.0633], ["N", 0.0, 0.0, 0.0633], ["N", 0.1667, 0.3333, 0.0633], ["N", 0.3333, 0.6667, 0.0633], ["N", 0.3333, 0.1667, 0.0633], ["N", 0.5, 0.5, 0.0633], ["N", 0.6667, 0.8333, 0.0633], ["N", 0.5, 0.0, 0.0633], ["N", 0.6667, 0.3333, 0.0633], ["N", 0.8333, 0.6667, 0.0633], ["N", 0.8333, 0.1667, 0.0633], ["Ga", 0.0, 0.5, 0.1016], ["Ga", 0.1667, 0.8333, 0.1016], ["Ga", 0.0, 0.0, 0.1016], ["Ga", 0.1667, 0.3333, 0.1016], ["Ga", 0.3333, 0.6667, 0.1016], ["Ga", 0.3333, 0.1667, 0.1016], ["Ga", 0.5, 0.5, 0.1016], ["Ga", 0.6667, 0.8333, 0.1016], ["Ga", 0.5, 0.0, 0.1016], ["Ga", 0.6667, 0.3333, 0.1016], ["Ga", 0.8333, 0.6667, 0.1016], ["Ga", 0.8333, 0.1667, 0.1016], ["N", 0.1667, 0.6667, 0.1141], ["N", 0.3333, 1.0, 0.1141], ["N", 0.1667, 0.1667, 0.1141], ["N", 0.3333, 0.5, 0.1141], ["N", 0.5, 0.8333, 0.1141], ["N", 0.5, 0.3333, 0.1141], ["N", 0.6667, 0.6667, 0.1141], ["N", 0.8333, 1.0, 0.1141], ["N", 0.6667, 0.1667, 0.1141], ["N", 0.8333, 0.5, 0.1141], ["N", 0.0, 0.8333, 0.1141], ["N", 1.0, 0.3333, 0.1141], ["Ga", 0.1667, 0.6667, 0.1523], ["Ga", 0.3333, 1.0, 0.1523], ["Ga", 0.1667, 0.1667, 0.1523], ["Ga", 0.3333, 0.5, 0.1523], ["Ga", 0.5, 0.8333, 0.1523], ["Ga", 0.5, 0.3333, 0.1523], ["Ga", 0.6667, 0.6667, 0.1523], ["Ga", 0.8333, 1.0, 0.1523], ["Ga", 0.6667, 0.1667, 0.1523], ["Ga", 0.8333, 0.5, 0.1523], ["Ga", 0.0, 0.8333, 0.1523], ["Ga", 1.0, 0.3333, 0.1523], ["N", 0.0, 0.5, 0.1649], ["N", 0.1667, 0.8333, 0.1649], ["N", 0.0, 0.0, 0.1649], ["N", 0.1667, 0.3333, 0.1649], ["N", 0.3333, 0.6667, 0.1649], ["N", 0.3333, 0.1667, 0.1649], ["N", 0.5, 0.5, 0.1649], ["N", 0.6667, 0.8333, 0.1649], ["N", 0.5, 0.0, 0.1649], ["N", 0.6667, 0.3333, 0.1649], ["N", 0.8333, 0.6667, 0.1649], ["N", 0.8333, 0.1667, 0.1649], ["Ga", 0.0, 0.5, 0.2031], ["Ga", 0.1667, 0.8333, 0.2031], ["Ga", 0.0, 0.0, 0.2031], ["Ga", 0.1667, 0.3333, 0.2031], ["Ga", 0.3333, 0.6667, 0.2031], ["Ga", 0.3333, 0.1667, 0.2031], ["Ga", 0.5, 0.5, 0.2031], ["Ga", 0.6667, 0.8333, 0.2031], ["Ga", 0.5, 0.0, 0.2031], ["Ga", 0.6667, 0.3333, 0.2031], ["Ga", 0.8333, 0.6667, 0.2031], ["Ga", 0.8333, 0.1667, 0.2031], ["N", 0.1667, 0.6667, 0.2156], ["N", 0.3333, 1.0, 0.2156], ["N", 0.1667, 0.1667, 0.2156], ["N", 0.3333, 0.5, 0.2156], ["N", 0.5, 0.8333, 0.2156], ["N", 0.5, 0.3333, 0.2156], ["N", 0.6667, 0.6667, 0.2156], ["N", 0.8333, 1.0, 0.2156], ["N", 0.6667, 0.1667, 0.2156], ["N", 0.8333, 0.5, 0.2156], ["N", 0.0, 0.8333, 0.2156], ["N", 1.0, 0.3333, 0.2156], ["H", 0.3333, 1.0, 0.2356], ["H", 0.1667, 0.1667, 0.2356], ["H", 0.3333, 0.5, 0.2356], ["H", 0.5, 0.8333, 0.2356], ["H", 0.6667, 0.6667, 0.2356], ["H", 0.6667, 0.1667, 0.2356], ["H", 0.8333, 0.5, 0.2356], ["H", 0.0, 0.8333, 0.2356], ["H", 1.0, 0.3333, 0.2356], ["Zr", 0.1014, 0.0238, 0.7119], ["O", 0.7003, 0.6135, 0.8558], ["O", 0.3287, 0.7622, 0.6926], ["Ca", 0.5237, 0.9226, 0.6642], ["Ca", 0.8496, 0.0286, 0.9423], ["Ca", 0.0206, 0.8089, 0.7606], ["O", 0.5255, 0.8628, 0.7352], ["O", 0.9592, 0.8802, 0.832], ["Ca", 0.2061, 0.5716, 0.6625], ["O", 0.6832, 0.3168, 0.5844], ["O", 0.666, 0.4788, 0.6908], ["O", 0.0471, 0.4441, 0.9106], ["Ca", 0.3135, 0.4367, 0.762], ["Ca", 0.9931, 0.5651, 0.8838], ["O", 0.6901, 0.963, 0.8535], ["O", 0.9187, 0.5957, 0.7389], ["O", 0.0015, 0.9606, 0.6332], ["Ca", 0.7349, 0.342, 0.7142], ["Zr", 0.6541, 0.456, 0.8821], ["O", 0.2687, 0.062, 0.9076], ["O", 0.7968, 0.4244, 0.864], ["Zr", 0.6594, 0.9739, 0.8902], ["O", 0.8427, 0.5965, 0.9105], ["O", 0.5025, 0.5551, 0.7348], ["Ca", 0.5131, 0.8185, 0.6058], ["O", 0.4102, 0.655, 0.6371], ["O", 0.6485, 0.2934, 0.9648], ["Ca", 0.8101, 0.3242, 0.9345], ["Ca", 0.2916, 0.224, 0.8325], ["Ca", 0.0996, 0.3485, 0.7163], ["O", 0.7697, 0.3239, 0.6363], ["O", 0.8604, 0.1897, 0.5849], ["O", 0.061, 0.7334, 0.8554], ["Ca", 0.4855, 0.7819, 0.941], ["O", 0.8801, 0.2101, 0.9642], ["O", 0.0126, 0.0287, 0.968], ["Ca", 0.3141, 0.2849, 0.8967], ["Ca", 0.0239, 0.1603, 0.6069], ["Ca", 0.547, 0.3802, 0.6054], ["O", 0.9903, 0.8299, 0.6914], ["O", 0.1578, 0.9831, 0.789], ["O", 0.8042, 0.6423, 0.9624], ["Ca", 0.0452, 0.5246, 0.7646], ["Ca", 0.1631, 0.8996, 0.6557], ["Ca", 0.4573, 0.0817, 0.9372], ["O", 0.2911, 0.2821, 0.7912], ["O", 0.1704, 0.8818, 0.9618], ["O", 0.0374, 0.3195, 0.7609], ["O", 0.9944, 0.5029, 0.964], ["Zr", 0.711, 0.1778, 0.6079], ["O", 0.1775, 0.3407, 0.5836], ["O", 0.9919, 0.9805, 0.5825], ["O", 0.9725, 0.4319, 0.6931], ["Ca", 0.8621, 0.5888, 0.8325], ["Ca", 0.079, 0.6274, 0.6035], ["O", 0.1477, 0.1905, 0.8673], ["O", 0.7176, 0.0389, 0.6354], ["Ca", 0.7379, 0.6564, 0.7187], ["O", 0.4816, 0.9534, 0.9027], ["O", 0.4855, 0.5185, 0.5854], ["O", 0.2153, 0.2151, 0.7356], ["O", 0.7015, 0.8274, 0.5869], ["Ca", 0.7478, 0.9794, 0.7197], ["Ca", 0.0828, 0.9529, 0.8751], ["O", 0.2555, 0.1137, 0.6849], ["Ca", 0.4371, 0.0988, 0.8757], ["Ca", 0.0828, 0.68, 0.7067], ["Ca", 0.337, 0.0084, 0.6024], ["Ca", 0.8514, 0.8911, 0.6663], ["O", 0.5048, 0.9584, 0.9642], ["O", 0.3189, 0.603, 0.9638], ["O", 0.3372, 0.1859, 0.9619], ["O", 0.9797, 0.1134, 0.6918], ["O", 0.5156, 0.2204, 0.7337], ["Ca", 0.2185, 0.2671, 0.6619], ["Ca", 0.3374, 0.1407, 0.7628], ["Zr", 0.4252, 0.6796, 0.7176], ["O", 0.5349, 0.0157, 0.5865], ["O", 0.3813, 0.9614, 0.6414], ["O", 0.3637, 0.2002, 0.5859], ["Ca", 0.4404, 0.0004, 0.7175], ["O", 0.3033, 0.6429, 0.5873], ["O", 0.6838, 0.8121, 0.962], ["O", 0.1298, 0.2144, 0.926], ["O", 0.2029, 0.9332, 0.7326], ["O", 0.2425, 0.5781, 0.7395], ["O", 0.4684, 0.3163, 0.8648], ["O", 0.4049, 0.3944, 0.6354], ["O", 0.136, 0.3716, 0.635], ["Ca", 0.0607, 0.1365, 0.7717], ["O", 0.272, 0.0143, 0.8445], ["O", 0.5815, 0.2867, 0.9116], ["O", 0.0294, 0.6788, 0.7983], ["O", 0.1691, 0.8239, 0.5847], ["O", 0.933, 0.9435, 0.7424], ["Ca", 0.0148, 0.6801, 0.9427], ["Zr", 0.3174, 0.4793, 0.6104], ["Ca", 0.0145, 0.2524, 0.8894], ["Ca", 0.8526, 0.2243, 0.6673], ["Ca", 0.5404, 0.5839, 0.6617], ["Zr", 0.1453, 0.0433, 0.9402], ["O", 0.0667, 0.6625, 0.6463], ["Ca", 0.5445, 0.3902, 0.9469], ["Zr", 0.7587, 0.7129, 0.9281], ["O", 0.9633, 0.8862, 0.9206], ["O", 0.6817, 0.8367, 0.9114], ["Zr", 0.8584, 0.8117, 0.6055], ["O", 0.6416, 0.7766, 0.6929], ["O", 0.6711, 0.1084, 0.6963], ["O", 0.3135, 0.4644, 0.6898], ["Ca", 0.4335, 0.3405, 0.7096], ["Ca", 0.1197, 0.4057, 0.9479], ["O", 0.8061, 0.1412, 0.908], ["Ca", 0.8349, 0.5369, 0.6563], ["Ca", 0.7415, 0.8114, 0.8391], ["O", 0.756, 0.6925, 0.6388], ["O", 0.8651, 0.6575, 0.5858], ["Zr", 0.1227, 0.8633, 0.8208], ["O", 0.5771, 0.5441, 0.9153]]}, "structure_after_r2scan": {"lattice_angstrom": [[9.567, 5.524, 0.0], [-9.567, 5.524, 0.0], [0.0, 0.0, 51.142]], "sites_fractional": [["Ga", 0.0025, 0.4991, 0.5404], ["Ga", 0.1625, 0.8284, 0.5492], ["Ga", 0.002, 0.9991, 0.5479], ["Ga", 0.173, 0.3362, 0.5479], ["Ga", 0.3341, 0.6652, 0.5496], ["Ga", 0.3348, 0.1717, 0.5506], ["Ga", 0.4982, 0.5037, 0.5505], ["Ga", 0.6731, 0.835, 0.5496], ["Ga", 0.5038, 0.0037, 0.5498], ["Ga", 0.6645, 0.3316, 0.5491], ["Ga", 0.8365, 0.668, 0.5501], ["Ga", 0.8347, 0.1681, 0.5488], ["N", 0.17, 0.6665, 0.5351], ["N", 0.3338, 0.9997, 0.5376], ["N", 0.1683, 0.1672, 0.5359], ["N", 0.3356, 0.5031, 0.5352], ["N", 0.5036, 0.8351, 0.5376], ["N", 0.5018, 0.3378, 0.5366], ["N", 0.6696, 0.6667, 0.537], ["N", 0.8348, 0.003, 0.536], ["N", 0.6687, 0.1678, 0.536], ["N", 0.834, 0.5002, 0.5365], ["N", 0.9994, 0.8309, 0.5355], ["N", 0.0015, 0.3315, 0.5353], ["Ga", 0.1699, 0.6693, 0.497], ["Ga", 0.3337, 0.0007, 0.499], ["Ga", 0.1674, 0.1664, 0.4982], ["Ga", 0.3344, 0.5008, 0.4979], ["Ga", 0.501, 0.8341, 0.4989], ["Ga", 0.4993, 0.3341, 0.4987], ["Ga", 0.6664, 0.6663, 0.4988], ["Ga", 0.8332, 1.0, 0.4981], ["Ga", 0.6665, 0.1664, 0.4981], ["Ga", 0.8307, 0.5003, 0.4975], ["Ga", 0.9997, 0.8329, 0.498], ["Ga", 0.0002, 0.3305, 0.4969], ["N", 0.0, 0.5, 0.4853], ["N", 0.1667, 0.8333, 0.4853], ["N", 0.0, 0.0, 0.4853], ["N", 0.1667, 0.3333, 0.4853], ["N", 0.3333, 0.6667, 0.4853], ["N", 0.3333, 0.1667, 0.4853], ["N", 0.5, 0.5, 0.4853], ["N", 0.6667, 0.8333, 0.4853], ["N", 0.5, 0.0, 0.4853], ["N", 0.6667, 0.3333, 0.4853], ["N", 0.8333, 0.6667, 0.4853], ["N", 0.8333, 0.1667, 0.4853], ["Ga", 0.0, 0.5, 0.4471], ["Ga", 0.1667, 0.8333, 0.4471], ["Ga", 0.0, 0.0, 0.4471], ["Ga", 0.1667, 0.3333, 0.4471], ["Ga", 0.3333, 0.6667, 0.4471], ["Ga", 0.3333, 0.1667, 0.4471], ["Ga", 0.5, 0.5, 0.4471], ["Ga", 0.6667, 0.8333, 0.4471], ["Ga", 0.5, 0.0, 0.4471], ["Ga", 0.6667, 0.3333, 0.4471], ["Ga", 0.8333, 0.6667, 0.4471], ["Ga", 0.8333, 0.1667, 0.4471], ["N", 0.1667, 0.6667, 0.4345], ["N", 0.3333, 1.0, 0.4345], ["N", 0.1667, 0.1667, 0.4345], ["N", 0.3333, 0.5, 0.4345], ["N", 0.5, 0.8333, 0.4345], ["N", 0.5, 0.3333, 0.4345], ["N", 0.6667, 0.6667, 0.4345], ["N", 0.8333, 1.0, 0.4345], ["N", 0.6667, 0.1667, 0.4345], ["N", 0.8333, 0.5, 0.4345], ["N", 0.0, 0.8333, 0.4345], ["N", 1.0, 0.3333, 0.4345], ["Ga", 0.1667, 0.6667, 0.3963], ["Ga", 0.3333, 1.0, 0.3963], ["Ga", 0.1667, 0.1667, 0.3963], ["Ga", 0.3333, 0.5, 0.3963], ["Ga", 0.5, 0.8333, 0.3963], ["Ga", 0.5, 0.3333, 0.3963], ["Ga", 0.6667, 0.6667, 0.3963], ["Ga", 0.8333, 1.0, 0.3963], ["Ga", 0.6667, 0.1667, 0.3963], ["Ga", 0.8333, 0.5, 0.3963], ["Ga", 0.0, 0.8333, 0.3963], ["Ga", 1.0, 0.3333, 0.3963], ["N", 0.0, 0.5, 0.3838], ["N", 0.1667, 0.8333, 0.3838], ["N", 0.0, 0.0, 0.3838], ["N", 0.1667, 0.3333, 0.3838], ["N", 0.3333, 0.6667, 0.3838], ["N", 0.3333, 0.1667, 0.3838], ["N", 0.5, 0.5, 0.3838], ["N", 0.6667, 0.8333, 0.3838], ["N", 0.5, 0.0, 0.3838], ["N", 0.6667, 0.3333, 0.3838], ["N", 0.8333, 0.6667, 0.3838], ["N", 0.8333, 0.1667, 0.3838], ["Ga", 0.0, 0.5, 0.3455], ["Ga", 0.1667, 0.8333, 0.3455], ["Ga", 0.0, 0.0, 0.3455], ["Ga", 0.1667, 0.3333, 0.3455], ["Ga", 0.3333, 0.6667, 0.3455], ["Ga", 0.3333, 0.1667, 0.3455], ["Ga", 0.5, 0.5, 0.3455], ["Ga", 0.6667, 0.8333, 0.3455], ["Ga", 0.5, 0.0, 0.3455], ["Ga", 0.6667, 0.3333, 0.3455], ["Ga", 0.8333, 0.6667, 0.3455], ["Ga", 0.8333, 0.1667, 0.3455], ["N", 0.1667, 0.6667, 0.333], ["N", 0.3333, 1.0, 0.333], ["N", 0.1667, 0.1667, 0.333], ["N", 0.3333, 0.5, 0.333], ["N", 0.5, 0.8333, 0.333], ["N", 0.5, 0.3333, 0.333], ["N", 0.6667, 0.6667, 0.333], ["N", 0.8333, 1.0, 0.333], ["N", 0.6667, 0.1667, 0.333], ["N", 0.8333, 0.5, 0.333], ["N", 0.0, 0.8333, 0.333], ["N", 1.0, 0.3333, 0.333], ["H", 0.3333, 1.0, 0.313], ["H", 0.1667, 0.1667, 0.313], ["H", 0.3333, 0.5, 0.313], ["H", 0.5, 0.8333, 0.313], ["H", 0.6667, 0.6667, 0.313], ["H", 0.6667, 0.1667, 0.313], ["H", 0.8333, 0.5, 0.313], ["H", 0.0, 0.8333, 0.313], ["H", 1.0, 0.3333, 0.313], ["Ga", 0.9972, 0.5053, 0.9992], ["Ga", 0.1682, 0.844, 0.9968], ["Ga", 0.9933, 0.9972, 0.002], ["Ga", 0.1636, 0.3282, 0.0085], ["Ga", 0.3276, 0.6616, 0.9977], ["Ga", 0.3326, 0.1675, 0.998], ["Ga", 0.4994, 0.5014, 0.0085], ["Ga", 0.6657, 0.8316, 0.9975], ["Ga", 0.5019, 0.9949, 0.9982], ["Ga", 0.6676, 0.326, 0.9992], ["Ga", 0.8262, 0.6616, 0.9981], ["Ga", 0.8355, 0.172, 0.9981], ["N", 0.1673, 0.6739, 0.0109], ["N", 0.3363, 0.0041, 0.0112], ["N", 0.1676, 0.1634, 0.0138], ["N", 0.3305, 0.4982, 0.0141], ["N", 0.4969, 0.8245, 0.0116], ["N", 0.499, 0.3326, 0.0121], ["N", 0.6667, 0.6682, 0.0129], ["N", 0.8268, 0.0003, 0.0124], ["N", 0.6665, 0.1618, 0.0126], ["N", 0.828, 0.4979, 0.0124], ["N", 0.9948, 0.8287, 0.0117], ["N", 0.0018, 0.339, 0.0131], ["Ga", 0.167, 0.6688, 0.0494], ["Ga", 0.3338, 0.9995, 0.0496], ["Ga", 0.1673, 0.1639, 0.0519], ["Ga", 0.3329, 0.5023, 0.0527], ["Ga", 0.5001, 0.8326, 0.0496], ["Ga", 0.5001, 0.3302, 0.0511], ["Ga", 0.6704, 0.6707, 0.0514], ["Ga", 0.8311, 0.0003, 0.0502], ["Ga", 0.6662, 0.1649, 0.0502], ["Ga", 0.8324, 0.5, 0.0502], ["Ga", 0.9999, 0.8316, 0.05], ["Ga", 0.9968, 0.3339, 0.0514], ["N", 0.0, 0.5, 0.0633], ["N", 0.1667, 0.8333, 0.0633], ["N", 0.0, 0.0, 0.0633], ["N", 0.1667, 0.3333, 0.0633], ["N", 0.3333, 0.6667, 0.0633], ["N", 0.3333, 0.1667, 0.0633], ["N", 0.5, 0.5, 0.0633], ["N", 0.6667, 0.8333, 0.0633], ["N", 0.5, 0.0, 0.0633], ["N", 0.6667, 0.3333, 0.0633], ["N", 0.8333, 0.6667, 0.0633], ["N", 0.8333, 0.1667, 0.0633], ["Ga", 0.0, 0.5, 0.1016], ["Ga", 0.1667, 0.8333, 0.1016], ["Ga", 0.0, 0.0, 0.1016], ["Ga", 0.1667, 0.3333, 0.1016], ["Ga", 0.3333, 0.6667, 0.1016], ["Ga", 0.3333, 0.1667, 0.1016], ["Ga", 0.5, 0.5, 0.1016], ["Ga", 0.6667, 0.8333, 0.1016], ["Ga", 0.5, 0.0, 0.1016], ["Ga", 0.6667, 0.3333, 0.1016], ["Ga", 0.8333, 0.6667, 0.1016], ["Ga", 0.8333, 0.1667, 0.1016], ["N", 0.1667, 0.6667, 0.1141], ["N", 0.3333, 1.0, 0.1141], ["N", 0.1667, 0.1667, 0.1141], ["N", 0.3333, 0.5, 0.1141], ["N", 0.5, 0.8333, 0.1141], ["N", 0.5, 0.3333, 0.1141], ["N", 0.6667, 0.6667, 0.1141], ["N", 0.8333, 1.0, 0.1141], ["N", 0.6667, 0.1667, 0.1141], ["N", 0.8333, 0.5, 0.1141], ["N", 0.0, 0.8333, 0.1141], ["N", 1.0, 0.3333, 0.1141], ["Ga", 0.1667, 0.6667, 0.1523], ["Ga", 0.3333, 1.0, 0.1523], ["Ga", 0.1667, 0.1667, 0.1523], ["Ga", 0.3333, 0.5, 0.1523], ["Ga", 0.5, 0.8333, 0.1523], ["Ga", 0.5, 0.3333, 0.1523], ["Ga", 0.6667, 0.6667, 0.1523], ["Ga", 0.8333, 1.0, 0.1523], ["Ga", 0.6667, 0.1667, 0.1523], ["Ga", 0.8333, 0.5, 0.1523], ["Ga", 0.0, 0.8333, 0.1523], ["Ga", 1.0, 0.3333, 0.1523], ["N", 0.0, 0.5, 0.1649], ["N", 0.1667, 0.8333, 0.1649], ["N", 0.0, 0.0, 0.1649], ["N", 0.1667, 0.3333, 0.1649], ["N", 0.3333, 0.6667, 0.1649], ["N", 0.3333, 0.1667, 0.1649], ["N", 0.5, 0.5, 0.1649], ["N", 0.6667, 0.8333, 0.1649], ["N", 0.5, 0.0, 0.1649], ["N", 0.6667, 0.3333, 0.1649], ["N", 0.8333, 0.6667, 0.1649], ["N", 0.8333, 0.1667, 0.1649], ["Ga", 0.0, 0.5, 0.2031], ["Ga", 0.1667, 0.8333, 0.2031], ["Ga", 0.0, 0.0, 0.2031], ["Ga", 0.1667, 0.3333, 0.2031], ["Ga", 0.3333, 0.6667, 0.2031], ["Ga", 0.3333, 0.1667, 0.2031], ["Ga", 0.5, 0.5, 0.2031], ["Ga", 0.6667, 0.8333, 0.2031], ["Ga", 0.5, 0.0, 0.2031], ["Ga", 0.6667, 0.3333, 0.2031], ["Ga", 0.8333, 0.6667, 0.2031], ["Ga", 0.8333, 0.1667, 0.2031], ["N", 0.1667, 0.6667, 0.2156], ["N", 0.3333, 1.0, 0.2156], ["N", 0.1667, 0.1667, 0.2156], ["N", 0.3333, 0.5, 0.2156], ["N", 0.5, 0.8333, 0.2156], ["N", 0.5, 0.3333, 0.2156], ["N", 0.6667, 0.6667, 0.2156], ["N", 0.8333, 1.0, 0.2156], ["N", 0.6667, 0.1667, 0.2156], ["N", 0.8333, 0.5, 0.2156], ["N", 0.0, 0.8333, 0.2156], ["N", 1.0, 0.3333, 0.2156], ["H", 0.3333, 1.0, 0.2356], ["H", 0.1667, 0.1667, 0.2356], ["H", 0.3333, 0.5, 0.2356], ["H", 0.5, 0.8333, 0.2356], ["H", 0.6667, 0.6667, 0.2356], ["H", 0.6667, 0.1667, 0.2356], ["H", 0.8333, 0.5, 0.2356], ["H", 0.0, 0.8333, 0.2356], ["H", 1.0, 0.3333, 0.2356], ["Zr", 0.058, 0.0432, 0.7123], ["O", 0.6763, 0.6074, 0.8549], ["O", 0.2912, 0.7794, 0.6921], ["Ca", 0.483, 0.9365, 0.6647], ["Ca", 0.84, 0.0332, 0.9415], ["Ca", 0.9792, 0.827, 0.7604], ["O", 0.4832, 0.8772, 0.7357], ["O", 0.9325, 0.9071, 0.8352], ["Ca", 0.1849, 0.5988, 0.6603], ["O", 0.6706, 0.3261, 0.5845], ["O", 0.6245, 0.4947, 0.6917], ["O", 0.0328, 0.4564, 0.9107], ["Ca", 0.2638, 0.45, 0.7625], ["Ca", 0.9807, 0.5791, 0.8831], ["O", 0.651, 0.9549, 0.8536], ["O", 0.8779, 0.6142, 0.7386], ["O", 0.9728, 0.9778, 0.6338], ["Ca", 0.6924, 0.3591, 0.7158], ["Zr", 0.6379, 0.4566, 0.8824], ["O", 0.2529, 0.0674, 0.9074], ["O", 0.7822, 0.4273, 0.8645], ["Zr", 0.6401, 0.9783, 0.8904], ["O", 0.8294, 0.6051, 0.9099], ["O", 0.4569, 0.5708, 0.7354], ["Ca", 0.5185, 0.8331, 0.6071], ["O", 0.3906, 0.674, 0.6373], ["O", 0.6383, 0.2935, 0.9647], ["Ca", 0.7989, 0.3274, 0.9342], ["Ca", 0.2683, 0.2352, 0.8325], ["Ca", 0.0564, 0.3675, 0.7165], ["O", 0.749, 0.3372, 0.6353], ["O", 0.8468, 0.1917, 0.5852], ["O", 0.0286, 0.7387, 0.8537], ["Ca", 0.4756, 0.7835, 0.941], ["O", 0.8718, 0.215, 0.9638], ["O", 0.0008, 0.0338, 0.9681], ["Ca", 0.3028, 0.2931, 0.8972], ["Ca", 0.0182, 0.1698, 0.606], ["Ca", 0.5103, 0.3597, 0.6079], ["O", 0.9509, 0.8515, 0.692], ["O", 0.1141, 0.998, 0.7894], ["O", 0.7939, 0.6423, 0.9622], ["Ca", 0.0036, 0.5431, 0.7646], ["Ca", 0.1298, 0.9255, 0.6572], ["Ca", 0.4454, 0.0852, 0.9372], ["O", 0.2525, 0.2996, 0.7918], ["O", 0.1609, 0.8843, 0.9614], ["O", 0.0003, 0.3399, 0.7615], ["O", 0.9876, 0.5092, 0.9641], ["Zr", 0.6964, 0.1867, 0.6075], ["O", 0.1718, 0.3487, 0.583], ["O", 0.9876, 0.984, 0.583], ["O", 0.9174, 0.4444, 0.6928], ["Ca", 0.834, 0.5801, 0.8317], ["Ca", 0.0039, 0.6088, 0.606], ["O", 0.135, 0.2064, 0.8681], ["O", 0.6812, 0.0423, 0.636], ["Ca", 0.6985, 0.6751, 0.7192], ["O", 0.4618, 0.9542, 0.903], ["O", 0.4755, 0.5087, 0.5858], ["O", 0.1724, 0.2345, 0.7363], ["O", 0.6944, 0.8369, 0.5858], ["Ca", 0.705, 0.9932, 0.7206], ["Ca", 0.0578, 0.9638, 0.8758], ["O", 0.2125, 0.1364, 0.6858], ["Ca", 0.41, 0.0947, 0.8746], ["Ca", 0.0471, 0.6979, 0.7069], ["Ca", 0.3086, 0.9849, 0.6019], ["Ca", 0.8135, 0.9106, 0.6659], ["O", 0.4972, 0.9617, 0.9637], ["O", 0.3134, 0.6027, 0.9639], ["O", 0.3276, 0.1901, 0.962], ["O", 0.9361, 0.1313, 0.6924], ["O", 0.4728, 0.2367, 0.7344], ["Ca", 0.1871, 0.2938, 0.662], ["Ca", 0.2927, 0.1567, 0.7631], ["Zr", 0.3832, 0.6948, 0.7178], ["O", 0.5231, 0.0202, 0.5866], ["O", 0.3437, 0.984, 0.6432], ["O", 0.3443, 0.1819, 0.5858], ["Ca", 0.4, 0.0167, 0.7185], ["O", 0.3288, 0.6613, 0.5851], ["O", 0.6754, 0.8142, 0.9616], ["O", 0.1169, 0.2199, 0.9262], ["O", 0.1619, 0.953, 0.7327], ["O", 0.1957, 0.5963, 0.7382], ["O", 0.4521, 0.3164, 0.865], ["O", 0.379, 0.4065, 0.636], ["O", 0.1199, 0.4021, 0.6322], ["Ca", 0.0183, 0.154, 0.7728], ["O", 0.2435, 0.0218, 0.8438], ["O", 0.568, 0.291, 0.9119], ["O", 0.9873, 0.6948, 0.7975], ["O", 0.1465, 0.7928, 0.5839], ["O", 0.8912, 0.9628, 0.7428], ["Ca", 0.0018, 0.6826, 0.9423], ["Zr", 0.3057, 0.4971, 0.6093], ["Ca", 0.0023, 0.2659, 0.8895], ["Ca", 0.8081, 0.2329, 0.6691], ["Ca", 0.5134, 0.599, 0.6623], ["Zr", 0.1349, 0.0499, 0.9403], ["O", 0.0282, 0.6798, 0.647], ["Ca", 0.5369, 0.3949, 0.9471], ["Zr", 0.7451, 0.7171, 0.9281], ["O", 0.9496, 0.8939, 0.921], ["O", 0.6687, 0.8418, 0.9108], ["Zr", 0.8413, 0.8209, 0.6065], ["O", 0.6021, 0.7921, 0.6935], ["O", 0.6263, 0.1216, 0.6972], ["O", 0.2727, 0.4841, 0.6897], ["Ca", 0.3905, 0.3572, 0.7109], ["Ca", 0.1096, 0.4119, 0.9476], ["O", 0.7927, 0.1466, 0.9074], ["Ca", 0.8024, 0.5429, 0.6595], ["Ca", 0.7095, 0.8068, 0.8397], ["O", 0.7282, 0.711, 0.6392], ["O", 0.8477, 0.6651, 0.5867], ["Zr", 0.0825, 0.8771, 0.8209], ["O", 0.5625, 0.5481, 0.9157]]}, "definitions": "The barrier for holes is the channel's valence edge less the insulator's, and that for electrons is the insulator's conduction edge less the channel's. By our own rule, the glass's valence edge passes over one filled level for every 20 anions, which in oxides usually puts it 0.2 to 0.7 eV under the highest, and with nitrogen can put it further. Its conduction edge passes over up to as many empty levels that are spread over fewer than ten atoms.", "run_times": ["r²SCAN and HSE06 on the channel's crystal (4 atoms): 11 s on 16 vCPUs (Intel Xeon).", "melt, quench and vibrations of the glass with PET-MAD, 6 runs (110 atoms): 1,122 to 1,325 s each on 4 vCPUs (Intel Xeon).", "r²SCAN relaxation of the glass in the DFT code, 6 runs (110 atoms): 124 to 864 s each on 16 vCPUs (AMD EPYC, Intel Xeon).", "levels of the glass in the DFT code, once with HSE06 and twice with dielectric-dependent PBE0, 6 runs (110 atoms): 253 to 514 s each on 16 vCPUs (AMD EPYC, Intel Xeon).", "melt and quench of the insulator on the channel with PET-MAD, 10 runs (287 atoms): 592 to 1,613 s each on 16 vCPUs (AMD EPYC, Intel Xeon).", "r²SCAN relaxation of the stack in the DFT code, 10 runs (377 atoms): 356 to 778 s each on 16 vCPUs (AMD EPYC, Intel Xeon)."]}